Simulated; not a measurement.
{"formula": "Ag2Au6Sb", "space_group": "C2/m", "property": "Mössbauer parameters", "of": {"nucleus": "121Sb"}, "method": {"name": "r²SCAN", "program": "dft", "known_error": "In our tests its isomer shifts missed 16 measured ones by 0.5 mm/s on average, and its quadrupole couplings missed 83 measured ones of various elements, three of them Sb's, by 10% in the median."}, "notes": ["The parameters are for atoms at rest. Velocities are for the γ ray of 37.13 keV. The coupling is eQVzz, for the ground level's tabulated quadrupole moment Q of −543 mb (Stone, IAEA, INDC(NDS)-0833, 2021).", "The isomer shift is against InSb, from the density at the nucleus by a straight line that is fitted to the measured shifts of 16 sites. In our tests that line put InSb itself at +0.47 mm/s, and not at zero. How well it ranks similar crystals hasn't been tested.", "Spin–orbit coupling is left out, which can move the gradients at and beside Au and Sb. In our tests it moved some heavy elements' by next to nothing, and Bi's in Bi₂Se₃ by over half."], "structure": {"cell": {"a": 7.482, "b": 8.167, "c": 5.598, "beta": 99.83}, "sites": [["Ag", "4i", 0.3383, 0, 0.8373], ["Au", "4g", 0, 0.1707, 0], ["Au", "8j", 0.1657, 0.3329, 0.6698], ["Sb", "2c", 0, 0, 0.5]], "relaxed_in": "r²SCAN", "starting_structure": "a calculated one from the Alexandria database"}, "values": {"sites": {"Sb": {"isomer_shift_mm_per_s": -3.74, "quadrupole_coupling_mm_per_s": 4.17, "Vzz_1e21_V_per_m2": -9.52, "asymmetry": 0.18, "Vzz_axis": "towards a neighbouring Ag"}}}, "ground_state": {"method": "r²SCAN", "program": "dft", "energy_above_hull_meV_per_atom": 109, "magnetic_order": "none"}, "notes_on_the_results": {"notes": ["By Löwdin's projections, Sb's valence shell holds 1.89 s and 3.55 p electrons, of which the p orbital along the axis of Vzz holds 1.23 electrons, and the two across it 1.16 each on average. These counts move charge from anions to cations, so they compare only between sites with like neighbours, and to about 0.03 electron. In our tests an imbalance of under 0.2 electron followed the gradient poorly. In a few test crystals an s electron was worth about −19 mm/s of shift, and a p electron +1."]}, "run_times": {"this_property": ["r²SCAN single point with electric field gradients, 2 runs (9 atoms): 19 s (1,200 k-points) and 41 s (2,592 k-points) on 16 vCPUs (AMD EPYC).", "r²SCAN single point (9 atoms, 540 k-points): 14 s on 16 vCPUs (AMD EPYC).", "Together these used 20 vCPU-minutes."]}}